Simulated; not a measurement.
{"formula": "Pr2H2Br3Cl", "space_group": "P3m1", "property": "relaxed structure and formation energy", "method": {"name": "r²SCAN+rVV10", "program": "our DFT code", "known_error": "On layered crystals in our tests, it missed measured formation enthalpies by 0.08 eV per atom and volumes by 1.9% on average. Its competing phases and elements may have used any of our builds. Put on one zero, their energies agreed within 0.13 meV per atom in nine of ten, but about one magnetic run in fifty ended in another state."}, "notes": ["The hull is built from a list of measured and predicted phases of these elements, in the same method. Most of those were relaxed by a learned potential and then loosely by DFT, which in a few left the potential's cell as it was.", "The formation energy leaves out zero-point energy, which matters with so much hydrogen.", "A label such as Pr1 counts that element's sites, in the structure's order.", "Our list of phases has no other structure of this formula, so none was compared.", "Pr is calculated as trivalent, with its 4f electrons held in the core, so their moment and levels are left out. Its PAW file is pslibrary's, regenerated with an added f projector that was set by agreement with VASP.", "Holding 4f in the core leaves false steps in formation energy from one lanthanide to the next. The energy above the hull mostly cancels these steps. A frozen 4f shell overstates the lanthanides' contraction. In our r²SCAN tests against measured cells, insulators' volumes were typically 2% too large with Pr or Nd and 1 to 2% too small with Dy to Tm, against 0.5% too large with Y, La or Lu.", "The gap in r²SCAN+rVV10 is usually too narrow, but the 4f levels that are left out, above all Pr's and Tb's, can really lie inside a wide gap, and make the real one narrower still."], "values": {"formation_energy_eV_per_atom": -1.844, "energy_above_hull_meV_per_atom": 1, "band_gap_eV": 4.17, "gap_is_direct": false, "least_direct_gap_eV": 4.21, "density_g_per_cm3": 4.87, "volume_Å3_per_atom": 23.85, "magnetic_order_without_4f_moments": "none", "dimensions_of_bonding": 2, "is_polar": true, "nearest_neighbours_Å": {"Pr–H": 2.31, "Pr–Cl": 2.9, "H–Br": 3.03, "Pr–Br": 3.03}, "neighbours": {"Pr1": "3 H at 2.31 Å and 6 Br at 3.03 Å", "Pr2": "3 H at 2.31 Å, 3 Cl at 2.90 Å and 3 Br at 3.04 Å", "H1 and H2": "3 Pr at 2.31 Å", "Br1 and Br2": "3 Pr at 3.03 Å", "Br3": "3 H at 3.03 Å and 3 Pr at 3.04 Å", "Cl": "3 Pr at 2.90 Å"}, "lowest_mixture_of_other_formulas": [{"formula": "PrHBr2", "space_group": "P6_3/mmc", "share_of_atoms": 0.75, "formation_energy_eV_per_atom": -1.762, "structure_is_by_analogy": true}, {"formula": "PrHCl2", "space_group": "P6_3/mmc", "share_of_atoms": 0.25, "formation_energy_eV_per_atom": -2.092, "structure_is_from": "OQMD"}], "energy_above_that_mixture_meV_per_atom": 1}, "structure": {"cell": {"a": 4.003, "c": 13.745}, "sites": [["Pr", "1a", 0, 0, 0], ["Pr", "1a", 0, 0, 0.4879], ["H", "1b", "1/3", "2/3", 0.4892], ["H", "1c", "2/3", "1/3", 1], ["Br", "1b", "1/3", "2/3", 0.1428], ["Br", "1b", "1/3", "2/3", 0.8572], ["Br", "1c", "2/3", "1/3", 0.6313], ["Cl", "1c", "2/3", "1/3", 0.3599]], "relaxed_in": "r²SCAN+rVV10", "before_relaxation": {"source": "a calculated one from the Open Quantum Materials Database", "space_group": "P3m1", "cell": {"a": 4.026, "c": 14.244}, "sites": [["Pr", "1a", 0, 0, 0], ["Pr", "1a", 0, 0, 0.4949], ["H", "1b", "1/3", "2/3", 0.4979], ["H", "1c", "2/3", "1/3", 0.9997], ["Br", "1b", "1/3", "2/3", 0.1381], ["Br", "1b", "1/3", "2/3", 0.862], ["Br", "1c", "2/3", "1/3", 0.6334], ["Cl", "1c", "2/3", "1/3", 0.3713]]}}, "notes_on_the_results": {"notes": ["DFT reaches this structure both by itself and after a learned potential has taken the relaxation's first steps. No distortion of lower symmetry was looked for, except any that an order of spins or orbitals brings, so the crystal may be unstable against one.", "Through its 3 H and 6 Br, Pr1 shares faces with 6 Pr. Through its 3 H, 3 Br and 3 Cl, Pr2 shares faces with 6 Pr.", "The strongest bonds, judged by their lengths, form layers, and the shortest contact between those is Br–Cl at 3.77 Å.", "The formation energy is relative to double hcp Pr, H₂ molecules, solid Br₂ and Cl₂ molecules.", "No moments survive from a start with parallel spins.", "The band gap is indirect, from Γ to a point near k = (0.13, 0, 0). At their nearest, the two edges' k-points lie 0.24 Å⁻¹ apart. The least direct gap lies at Γ. Here k is in the reciprocal axes of the conventional cell."]}, "run_times": {"relaxation_and_ground_state": ["The learned potential PET-OMat, first guess at the structure, which DFT may not use (8 atoms): 9 s on 4 vCPUs (AMD EPYC).", "Our DFT code, r²SCAN+rVV10 single point, 2 runs (8 atoms, 72 k-points, spin-polarised): 12 s each on 4 vCPUs (Intel Xeon).", "Our DFT code, r²SCAN+rVV10 relaxation, 4 runs (8 atoms): from 10 s (36 k-points, 4 steps) to 18 s (72 k-points, 7 steps) on 4 vCPUs (Intel Xeon), summing to 60 s.", "Our DFT code, r²SCAN+rVV10 relaxation (8 atoms, 225 k-points, 2 steps): 9 s on 16 vCPUs (Intel Xeon).", "Our DFT code, r²SCAN+rVV10 single point with band energies, 2 runs (8 atoms, 72 k-points): 9 s (bands at 19 k-points) and 30 s (bands at 60 k-points) on 4 vCPUs (Intel Xeon).", "Together these used 11 vCPU-minutes."]}}